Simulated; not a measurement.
{"material": "Y₀.₅Bi₀.₅ScO₃/CaSnO₃ on CaSnO₃(001)", "family": "junctions of perovskite oxides", "design": {"substrate": "CaSnO3", "face": "001", "first": "Y0.5Bi0.5ScO3", "second": "CaSnO3"}, "junction": "Y₀.₅Bi₀.₅ScO₃/CaSnO₃ on CaSnO₃(001)", "structure": "perovskite", "substrate": "CaSnO₃", "face": "(001)", "method": {"program": "dft", "version": "0.2.0 for most permittivities and relaxations of superlattices", "settings": "PAW at 520 eV. Each layer is relaxed in r²SCAN as a strained bulk crystal. Its band edges are those of a dielectric-dependent hybrid, which is PBE0 with its share of exact exchange set once to the inverse of the layer's electronic permittivity in r²SCAN. r²SCAN adds the shifts from a finer k-mesh and from spin–orbit coupling. The potentials at the atoms of an r²SCAN superlattice line up the two layers, whose middles are held while the interfaces relax, and the barriers are the mean of its two interfaces'."}, "check_against_measurements": {"summary": "The barrier for holes was compared with five measured junctions (Schafranek et al., 2011; Treske et al., 2015; Baniecki et al., 2017; Kim et al., 2019; Hoffmann et al., 2026), which are too few for a verdict. Two of the five are photoemission values that their authors think 0.3 and 0.4 eV too small, and two more junctions were left out since laboratories disagree. Its mean error was 0.58 eV in a value, more than the measured values' mean size of 0.34 eV, and 0.43 eV in a change between two junctions, which beats predicting no change (0.73 eV) only through one of the five. Two barriers calculated as 1.1 eV were measured as 0.16 and 0.30 eV, and one calculated as −0.54 eV as 0.15 eV. HSE06, which hadn't been chosen beforehand, did better on the same five, with 0.37 eV in a value and 0.16 eV in a change. The barrier for electrons did worse than predicting no change, with a mean error of 1.2 eV on six junctions, whose values were derived from valence offsets and gaps, or from tunnelling fits that their authors call underestimates (Kim et al., 2017 and 2019; Cho et al., 2021). Alloys and the gaps are unchecked.", "properties": {"barrier for holes": {"bar": "missed, with too few cases, an error in a change of 0.43 eV, against a bar of 0.35 and 0.73 for predicting no change, and an error in a value of 0.58 eV, against a bar of 0.17", "least_change_taken_as_resolved": "0.75 eV"}}, "failed": {"barrier for electrons": "an error in a change of 0.83 eV, against a bar of 0.13 and 0.27 for predicting no change"}}, "warnings": "An alloy is one small ordered cell, the interfaces are undoped, and the atoms don't vibrate. Whether a layer could be grown, or would relax its strain, separate or take another structure, is untested. Each bulk layer keeps a centre of inversion, so a ferroelectric is calculated unpolarised. The superlattice's free planes can polarise. In five junctions with a titanate, barring their moves in the plane changed the r²SCAN line-up by up to 0.05 eV. Relaxed in the DFT code's r²SCAN, eleven alloys' lattice constants lay from 0.1% below to 0.8% above the interpolated ones, so an alloy's strains can be out by that much. Two B cations in equal amounts are in rock-salt order, whose gap may be far from a random alloy's. The layers share an AO plane at one interface and a BO₂ plane at the other, and the barriers are the mean of the two. Those planes leave no charge even where the cations' valences differ, so any electron gas is left out.", "definitions": "The barrier for electrons is the second layer's conduction edge less the first's, and that for holes is the first's valence edge less the second's. Of the four methods, the last is the result, and the only one that the check against measurements speaks of. The substrate only sets the lattice in the plane. Strain is positive under tension, against a lattice that in an alloy is interpolated linearly between calculated ones.", "barriers_from_the_first_layer_into_the_second_eV": {"r²SCAN": {"electrons": -1.607, "holes": 1.174}, "HSE06": {"electrons": -1.768, "holes": 1.486}, "dielectric-dependent hybrid": {"electrons": -1.596, "holes": 1.793}, "that hybrid with spin–orbit coupling": {"electrons": -1.0, "holes": 1.793}}, "calculated_alignment": "staggered (type II)", "layers": [{"material": "Y₀.₅Bi₀.₅ScO₃", "is_an_ordered_model_of_an_alloy": true, "strains_along_the_cell_vectors_in_the_plane_percent": [-0.76, -0.76], "principal_strains_in_the_plane_percent": [-0.76, -0.76], "strain_along_the_growth_percent": 0.65, "mean_bonds_A": {"Sc–O": 2.103}, "mean_B_O_B_angles_degrees": {"in the plane": 142.2, "across the plane": 140.8}, "electronic_permittivity_r2scan": 5.16, "share_of_exact_exchange": 0.194, "orbitals_of_the_edges_r2scan": {"valence": {"O 2p": 0.818, "Bi 6s": 0.176}, "conduction": {"O 2s": 0.055, "O 2p": 0.093, "Sc 4s": 0.006, "Sc 3d": 0.369, "Y 4d": 0.116, "Bi 6p": 0.357}}, "gap_eV": {"r²SCAN": 3.719, "HSE06": 4.492, "dielectric-dependent hybrid": 4.785, "that hybrid with spin–orbit coupling": 4.193}, "structure_before_relaxing_A": {"symbols": ["O", "O", "O", "O", "O", "O", "O", "O", "O", "O", "O", "O", "Sc", "Sc", "Sc", "Sc", "Y", "Bi", "Y", "Bi"], "cell": [[5.593, 0.0, 0.0], [0.0, 5.593, 0.0], [0.0, 0.0, 8.006709]], "positions": [[1.258425, 1.538075, -0.20018], [4.054925, 1.258425, 0.20018], [1.538075, 4.334575, -0.20018], [4.334575, 4.054925, 0.20018], [0.279632, 0.0, 2.001677], [2.516868, 2.7965, 2.001677], [1.258425, 1.538075, 4.203535], [4.054925, 1.258425, 3.803174], [1.538075, 4.334575, 4.203535], [4.334575, 4.054925, 3.803174], [-0.279632, 0.0, 6.005031], [3.076132, 2.7965, 6.005031], [0.0, 0.0, 0.0], [2.7965, 2.7965, 0.0], [0.0, 0.0, 4.003354], [2.7965, 2.7965, 4.003354], [2.7965, 0.0, 2.001677], [0.0, 2.7965, 2.001677], [2.7965, 0.0, 6.005031], [0.0, 2.7965, 6.005031]]}, "structure_after_relaxing_A": {"symbols": ["O", "O", "O", "O", "O", "O", "O", "O", "O", "O", "O", "O", "Sc", "Sc", "Sc", "Sc", "Y", "Bi", "Y", "Bi"], "cell": [[5.593, 0.0, 0.0], [0.0, 5.593, 0.0], [0.0, 0.0, 8.021561]], "positions": [[1.117714, 1.67768, 7.48638], [3.83699, 1.055801, 0.480727], [1.75601, 4.537199, 7.540834], [4.475286, 3.91532, 0.535181], [0.703281, 0.167388, 2.00539], [2.154003, 3.090535, 2.00539], [1.117714, 1.67768, 4.545962], [3.83699, 1.055801, 3.530053], [1.75601, 4.537199, 4.491508], [4.475286, 3.91532, 3.475599], [4.889719, -0.167388, 6.016171], [3.438997, 2.502465, 6.016171], [-0.0, -0.0, -0.0], [2.7965, 2.7965, 0.0], [-0.0, -0.0, 4.010781], [2.7965, 2.7965, 4.010781], [2.871639, -0.289112, 2.00539], [-0.081695, 2.573632, 2.00539], [2.721361, 0.289112, 6.016171], [0.081695, 3.019368, 6.016171]]}}, {"material": "CaSnO₃", "is_an_ordered_model_of_an_alloy": false, "strains_along_the_cell_vectors_in_the_plane_percent": [0.0, 0.0], "principal_strains_in_the_plane_percent": [0.0, 0.0], "strain_along_the_growth_percent": -0.08, "mean_bonds_A": {"Sn–O": 2.063}, "mean_B_O_B_angles_degrees": {"in the plane": 147.4, "across the plane": 145.7}, "electronic_permittivity_r2scan": 3.93, "share_of_exact_exchange": 0.255, "orbitals_of_the_edges_r2scan": {"valence": {"O 2p": 0.989, "Ca 3p": 0.005}, "conduction": {"O 2s": 0.246, "O 2p": 0.224, "Sn 5s": 0.386, "Ca 3s": 0.007, "Ca 4s": 0.138}}, "gap_eV": {"r²SCAN": 3.287, "HSE06": 4.21, "dielectric-dependent hybrid": 4.982, "that hybrid with spin–orbit coupling": 4.986}, "structure_before_relaxing_A": {"symbols": ["O", "O", "O", "O", "O", "O", "O", "O", "O", "O", "O", "O", "Sn", "Sn", "Sn", "Sn", "Ca", "Ca", "Ca", "Ca"], "cell": [[5.593, 0.0, 0.0], [0.0, 5.593, 0.0], [0.0, 0.0, 7.909]], "positions": [[1.258425, 1.538075, -0.197742], [4.054925, 1.258425, 0.197742], [1.538075, 4.334575, -0.197742], [4.334575, 4.054925, 0.197742], [0.279625, 0.0, 1.97725], [2.516875, 2.7965, 1.97725], [1.258425, 1.538075, 4.152242], [4.054925, 1.258425, 3.756758], [1.538075, 4.334575, 4.152242], [4.334575, 4.054925, 3.756758], [-0.279625, 0.0, 5.93175], [3.076125, 2.7965, 5.93175], [0.0, 0.0, 0.0], [2.7965, 2.7965, 0.0], [0.0, 0.0, 3.9545], [2.7965, 2.7965, 3.9545], [2.7965, 0.0, 1.97725], [0.0, 2.7965, 1.97725], [2.7965, 0.0, 5.93175], [0.0, 2.7965, 5.93175]]}, "structure_after_relaxing_A": {"symbols": ["O", "O", "O", "O", "O", "O", "O", "O", "O", "O", "O", "O", "Sn", "Sn", "Sn", "Sn", "Ca", "Ca", "Ca", "Ca"], "cell": [[5.593, 0.0, 0.0], [0.0, 5.593, 0.0], [0.0, 0.0, 7.902447]], "positions": [[1.115917, 1.671458, 7.477641], [3.912417, 1.125042, 0.424807], [1.680583, 4.467958, 7.477641], [4.477083, 3.921542, 0.424807], [0.5728, 0.207609, 1.975612], [2.2237, 3.004109, 1.975612], [1.115917, 1.671458, 4.376031], [3.912417, 1.125042, 3.526417], [1.680583, 4.467958, 4.376031], [4.477083, 3.921542, 3.526417], [5.0202, -0.207609, 5.926836], [3.3693, 2.588891, 5.926836], [0.0, 0.0, 0.0], [2.7965, 2.7965, 0.0], [-0.0, 0.0, 3.951224], [2.7965, 2.7965, 3.951224], [2.860083, -0.270227, 1.975612], [-0.063583, 2.526273, 1.975612], [2.732917, 0.270227, 5.926836], [0.063583, 3.066727, 5.926836]]}}], "superlattice": {"thicknesses_A": {"CaSnO₃": 21.7, "Y₀.₅Bi₀.₅ScO₃": 26.1}, "atoms_held": [1, 3, 6, 8, 11, 14, 17, 20, 23, 26, 29, 31, 34, 36, 39, 42, 45, 48, 51, 53, 56, 59, 63, 66, 70, 73, 76, 79, 82, 85, 89, 92, 95, 98, 102, 105, 108, 111, 115, 118], "structure_before_relaxing_A": {"symbols": ["O", "O", "O", "O", "O", "O", "O", "O", "O", "O", "O", "O", "O", "O", "O", "O", "O", "O", "O", "O", "O", "O", "O", "O", "O", "O", "O", "O", "O", "O", "O", "O", "O", "Sn", "Sn", "Sn", "Sn", "Sn", "Sn", "Sn", "Sn", "Sn", "Sn", "Sn", "Ca", "Ca", "Ca", "Ca", "Ca", "Ca", "Ca", "Ca", "Ca", "Ca", "Ca", "O", "O", "O", "O", "O", "O", "O", "O", "O", "O", "O", "O", "O", "O", "O", "O", "O", "O", "O", "O", "O", "O", "O", "O", "O", "O", "O", "O", "O", "O", "O", "O", "O", "O", "O", "O", "O", "O", "O", "Sc", "Sc", "Sc", "Sc", "Sc", "Sc", "Sc", "Sc", "Sc", "Sc", "Sc", "Sc", "Sc", "Y", "Y", "Y", "Bi", "Bi", "Bi", "Y", "Y", "Y", "Y", "Bi", "Bi", "Bi"], "cell": [[5.593, 0.0, 0.0], [0.0, 5.593, 0.0], [0.0, 0.0, 47.801802]], "positions": [[1.115917, 1.671458, 47.376996], [1.115917, 1.671458, 7.477641], [1.115917, 1.671458, 15.380088], [3.912417, 1.125042, 8.327254], [3.912417, 1.125042, 16.229701], [1.680583, 4.467958, 47.376996], [1.680583, 4.467958, 7.477641], [1.680583, 4.467958, 15.380088], [4.477083, 3.921542, 8.327254], [4.477083, 3.921542, 16.229701], [0.5728, 0.207609, 1.975612], [0.5728, 0.207609, 9.878059], [0.5728, 0.207609, 17.780506], [2.2237, 3.004109, 1.975612], [2.2237, 3.004109, 9.878059], [2.2237, 3.004109, 17.780506], [1.115917, 1.671458, 4.376031], [1.115917, 1.671458, 12.278478], [1.115917, 1.671458, 20.180925], [3.912417, 1.125042, 3.526417], [3.912417, 1.125042, 11.428864], [3.912417, 1.125042, 19.331311], [1.680583, 4.467958, 4.376031], [1.680583, 4.467958, 12.278478], [1.680583, 4.467958, 20.180925], [4.477083, 3.921542, 3.526417], [4.477083, 3.921542, 11.428864], [4.477083, 3.921542, 19.331311], [5.0202, 5.385391, 5.926836], [5.0202, 5.385391, 13.829283], [3.3693, 2.588891, 5.926836], [3.3693, 2.588891, 13.829283], [3.3693, 2.588891, 21.73173], [-0.0, -0.0, -0.0], [-0.0, -0.0, 7.902447], [-0.0, -0.0, 15.804894], [2.7965, 2.7965, 7.902447], [2.7965, 2.7965, 15.804894], [-0.0, -0.0, 3.951224], [-0.0, -0.0, 11.853671], [-0.0, -0.0, 19.756118], [2.7965, 2.7965, 3.951224], [2.7965, 2.7965, 11.853671], [2.7965, 2.7965, 19.756118], [2.860083, 5.322773, 1.975612], [2.860083, 5.322773, 9.878059], [2.860083, 5.322773, 17.780506], [5.529417, 2.526273, 1.975612], [5.529417, 2.526273, 9.878059], [5.529417, 2.526273, 17.780506], [2.732917, 0.270227, 5.926836], [2.732917, 0.270227, 13.829283], [0.063583, 3.066727, 5.926836], [0.063583, 3.066727, 13.829283], [0.063583, 3.066727, 21.73173], [1.117714, 1.67768, 23.201938], [1.117714, 1.67768, 31.223499], [1.117714, 1.67768, 39.24506], [3.83699, 1.055801, 24.217846], [3.83699, 1.055801, 32.239407], [3.83699, 1.055801, 40.260968], [3.83699, 1.055801, 0.480727], [1.75601, 4.537199, 23.256392], [1.75601, 4.537199, 31.277953], [1.75601, 4.537199, 39.299514], [4.475286, 3.91532, 24.2723], [4.475286, 3.91532, 32.293861], [4.475286, 3.91532, 40.315422], [4.475286, 3.91532, 0.535181], [0.703281, 0.167388, 25.742509], [0.703281, 0.167388, 33.76407], [0.703281, 0.167388, 41.785631], [2.154003, 3.090535, 25.742509], [2.154003, 3.090535, 33.76407], [2.154003, 3.090535, 41.785631], [1.117714, 1.67768, 28.283081], [1.117714, 1.67768, 36.304642], [1.117714, 1.67768, 44.326203], [3.83699, 1.055801, 27.267172], [3.83699, 1.055801, 35.288733], [3.83699, 1.055801, 43.310294], [1.75601, 4.537199, 28.228627], [1.75601, 4.537199, 36.250188], [1.75601, 4.537199, 44.271749], [4.475286, 3.91532, 27.212718], [4.475286, 3.91532, 35.234279], [4.475286, 3.91532, 43.25584], [4.889719, 5.425612, 21.731729], [4.889719, 5.425612, 29.75329], [4.889719, 5.425612, 37.774851], [4.889719, 5.425612, 45.796412], [3.438997, 2.502465, 29.75329], [3.438997, 2.502465, 37.774851], [3.438997, 2.502465, 45.796412], [-0.0, -0.0, 23.737119], [-0.0, -0.0, 31.75868], [-0.0, -0.0, 39.780241], [2.7965, 2.7965, 23.737119], [2.7965, 2.7965, 31.75868], [2.7965, 2.7965, 39.780241], [2.7965, 2.7965, -0.0], [-0.0, -0.0, 27.7479], [-0.0, -0.0, 35.769461], [-0.0, -0.0, 43.791022], [2.7965, 2.7965, 27.7479], [2.7965, 2.7965, 35.769461], [2.7965, 2.7965, 43.791022], [2.871639, 5.303888, 25.742509], [2.871639, 5.303888, 33.76407], [2.871639, 5.303888, 41.785631], [5.511305, 2.573632, 25.742509], [5.511305, 2.573632, 33.76407], [5.511305, 2.573632, 41.785631], [2.721361, 0.289112, 21.731729], [2.721361, 0.289112, 29.75329], [2.721361, 0.289112, 37.774851], [2.721361, 0.289112, 45.796412], [0.081695, 3.019368, 29.75329], [0.081695, 3.019368, 37.774851], [0.081695, 3.019368, 45.796412]]}, "structure_after_relaxing_A": {"symbols": ["O", "O", "O", "O", "O", "O", "O", "O", "O", "O", "O", "O", "O", "O", "O", "O", "O", "O", "O", "O", "O", "O", "O", "O", "O", "O", "O", "O", "O", "O", "O", "O", "O", "Sn", "Sn", "Sn", "Sn", "Sn", "Sn", "Sn", "Sn", "Sn", "Sn", "Sn", "Ca", "Ca", "Ca", "Ca", "Ca", "Ca", "Ca", "Ca", "Ca", "Ca", "Ca", "O", "O", "O", "O", "O", "O", "O", "O", "O", "O", "O", "O", "O", "O", "O", "O", "O", "O", "O", "O", "O", "O", "O", "O", "O", "O", "O", "O", "O", "O", "O", "O", "O", "O", "O", "O", "O", "O", "O", "Sc", "Sc", "Sc", "Sc", "Sc", "Sc", "Sc", "Sc", "Sc", "Sc", "Sc", "Sc", "Sc", "Y", "Y", "Y", "Bi", "Bi", "Bi", "Y", "Y", "Y", "Y", "Bi", "Bi", "Bi"], "cell": [[5.593, 0.0, 0.0], [0.0, 5.593, 0.0], [0.0, 0.0, 47.801802]], "positions": [[1.129496, 1.605947, 47.287975], [1.115917, 1.671458, 7.477641], [1.112301, 1.674225, 15.39181], [3.912417, 1.125042, 8.327254], [3.913747, 1.124701, 16.226304], [1.710935, 4.504536, 47.298333], [1.680583, 4.467958, 7.477641], [1.682123, 4.467678, 15.384772], [4.477083, 3.921542, 8.327254], [4.476119, 3.918985, 16.220399], [0.581426, 0.212103, 1.96786], [0.5728, 0.207609, 9.878059], [0.585991, 0.205061, 17.791988], [2.242996, 3.009065, 1.991505], [2.2237, 3.004109, 9.878059], [2.214078, 3.00914, 17.797745], [1.109981, 1.67631, 4.37651], [1.115917, 1.671458, 12.278478], [1.177726, 1.618542, 20.259177], [3.919208, 1.131673, 3.525103], [3.912417, 1.125042, 11.428864], [3.92677, 1.124541, 19.293746], [1.676475, 4.476929, 4.392736], [1.680583, 4.467958, 12.278478], [1.723423, 4.494154, 20.248142], [4.479793, 3.931563, 3.522331], [4.477083, 3.921542, 11.428864], [4.49994, 3.911723, 19.278253], [5.015579, 5.387564, 5.930934], [5.0202, 5.385391, 13.829283], [3.36781, 2.592773, 5.925035], [3.3693, 2.588891, 13.829283], [3.402984, 2.533847, 21.705878], [-0.018811, -0.040349, 0.000968], [0.0, 0.0, 7.902447], [0.002202, -0.004226, 15.809568], [2.7965, 2.7965, 7.902447], [2.794915, 2.795799, 15.809337], [0.000904, 0.0027, 3.955336], [0.0, 0.0, 11.853671], [-0.011509, -0.008769, 19.769645], [2.792648, 2.804824, 3.947798], [2.7965, 2.7965, 11.853671], [2.82904, 2.800687, 19.763788], [2.852661, 5.326223, 1.986389], [2.860083, 5.322773, 9.878059], [2.867112, 5.322164, 17.777014], [5.559583, 2.520932, 2.01665], [5.529417, 2.526273, 9.878059], [5.527617, 2.512794, 17.753923], [2.732814, 0.275616, 5.929022], [2.732917, 0.270227, 13.829283], [0.062972, 3.070186, 5.928575], [0.063583, 3.066727, 13.829283], [0.077681, 3.078414, 21.794428], [1.137583, 1.652639, 23.215013], [1.117714, 1.67768, 31.223499], [1.12093, 1.673894, 39.242932], [3.789205, 1.005123, 24.107143], [3.83699, 1.055801, 32.239407], [3.845362, 1.05933, 40.272123], [3.877821, 1.023809, 0.364518], [1.71863, 4.512322, 23.253301], [1.75601, 4.537199, 31.277953], [1.754763, 4.532726, 39.295263], [4.482389, 3.901073, 24.229093], [4.475286, 3.91532, 32.293861], [4.472802, 3.918707, 40.323856], [4.595958, 3.812893, 0.360266], [0.69235, 0.143337, 25.738615], [0.703281, 0.167388, 33.76407], [0.712812, 0.160344, 41.781822], [2.153099, 3.095943, 25.732582], [2.154003, 3.090535, 33.76407], [2.156056, 3.083657, 41.783858], [1.123473, 1.669473, 28.283503], [1.117714, 1.67768, 36.304642], [1.138381, 1.65426, 44.340989], [3.822022, 1.047118, 27.245134], [3.83699, 1.055801, 35.288733], [3.858648, 1.050391, 43.323734], [1.741407, 4.522672, 28.233691], [1.75601, 4.537199, 36.250188], [1.789934, 4.549041, 44.241199], [4.476698, 3.913104, 27.188263], [4.475286, 3.91532, 35.234279], [4.485307, 3.909803, 43.262421], [4.918525, 5.360111, 21.701036], [4.884829, 5.423218, 29.747308], [4.889719, 5.425612, 37.774851], [4.924313, 5.423431, 45.802139], [3.439716, 2.501269, 29.746506], [3.438997, 2.502465, 37.774851], [3.415697, 2.50176, 45.787895], [0.023834, 0.025974, 23.74142], [0.0, 0.0, 31.75868], [0.003298, -0.001265, 39.776703], [2.761559, 2.798379, 23.711039], [2.7965, 2.7965, 31.75868], [2.795228, 2.795295, 39.780896], [2.844707, 2.782014, 0.043058], [-0.007153, 0.007591, 27.738008], [0.0, 0.0, 35.769461], [0.035114, -0.012662, 43.765359], [2.800128, 2.793314, 27.742164], [2.7965, 2.7965, 35.769461], [2.788257, 2.791738, 43.787402], [2.871297, 5.304916, 25.712855], [2.871639, 5.303888, 33.76407], [2.884541, 5.297443, 41.799025], [5.524729, 2.613629, 25.703326], [5.511305, 2.573632, 33.76407], [5.503751, 2.570455, 41.785054], [2.714962, 0.319638, 21.855128], [2.714792, 0.287689, 29.746029], [2.721361, 0.289112, 37.774851], [2.720783, 0.299483, 45.777256], [0.089823, 3.022664, 29.74507], [0.081695, 3.019368, 37.774851], [0.042557, 2.981254, 45.839917]]}}, "run_times": ["r²SCAN relaxation of a strained layer in the DFT code, 4 runs (20 atoms): 44 to 76 s each on 16 vCPUs (AMD EPYC, Intel Xeon).", "r²SCAN bands and permittivity of a strained layer in the DFT code, 2 runs (20 atoms): 80 to 153 s each on 16 vCPUs (AMD EPYC, Intel Xeon).", "r²SCAN, HSE06, dielectric-dependent hybrid and spin–orbit levels of a strained layer in the DFT code, 2 runs (20 atoms): 88 to 176 s each on 16 vCPUs (AMD EPYC, Intel Xeon).", "r²SCAN relaxation of the superlattice (120 atoms): 258 s on 16 vCPUs (Intel Xeon)."]}